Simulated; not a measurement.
{"formula": "Ba2InZrS5", "space_group": "Cmc2_1", "property": "magnetic ground state among collinear orders", "method": {"name": "r²SCAN+rVV10", "program": "dft", "known_error": "On metals with no moment on V to Ni or in an f shell in our tests, it told rightly whether a magnet has a net moment or is an antiferromagnet in 4 of 7, gave moments to 7 of 18 that have no magnetic order, and made weak magnets' moments several times too large. Its competing phases and elements may have used any of our builds. Put on one zero, their energies agreed within 0.13 meV per atom in nine of ten, but about one magnetic run in fifty ended in another state."}, "notes": ["The moments are spins alone, and a site's is that within a sphere whose radius is about 0.4 of its atom's shortest bond.", "r²SCAN+rVV10 can give a metal moments that are too large, or that the real one lacks, and can choose the wrong order."], "caution": "Some of these results are doubtful; see the notes after them.", "structure": {"cell": {"a": 4.068, "b": 17.717, "c": 12.758}, "sites": [["Ba", "4a", 0, 0.1165, 0], ["Ba", "4a", 0, 0.1408, 0.3851], ["In", "4a", 0, 0.4532, 0.2435], ["Zr", "4a", 0, 0.2146, 0.6721], ["S", "4a", 0, 0.0549, 0.6334], ["S", "4a", 0, 0.2889, 0.0424], ["S", "4a", 0, 0.3145, 0.3112], ["S", "4a", 0, 0.3537, 0.6866], ["S", "4a", 0, 0.4926, 0.9157]], "relaxed_in": "r²SCAN+rVV10", "starting_structure": "a calculated one from the Alexandria database"}, "values": {"magnetic_order": "antiferromagnetic", "kind_of_order_is_decided_in_this_method": true, "net_moment_μB_per_formula_unit": 0.0, "site_moments_μB": {"Zr": [0.3, -0.3]}, "list_of_orders": [{"order": "the ground state's order (spins opposed in all of the Zr–Zr pairs at 4.04 Å, half at 6.84 Å and half at 9.08 Å)", "energy_meV_per_magnetic_atom": -18.9}, {"order": "spins opposed in none of the Zr–Zr pairs at 4.04 Å, all at 6.84 Å and all at 9.08 Å", "energy_meV_per_magnetic_atom": -3.4}, {"order": "spins opposed in none of the Zr–Zr pairs at 4.04 Å, all at 6.84 Å and none at 9.08 Å (0.4 μB on Zr)", "energy_meV_per_magnetic_atom": -2.2}, {"order": "spins opposed in none of the Zr–Zr pairs at 4.04 Å, half at 6.84 Å and none at 9.08 Å", "energy_meV_per_magnetic_atom": -0.7}, {"order": "parallel spins", "energy_meV_per_magnetic_atom": 0}]}, "ground_state": {"method": "r²SCAN+rVV10", "program": "dft", "energy_above_hull_meV_per_atom": 87}, "notes_on_the_results": {"notes": ["By their coarse meshes of k-points, the list's energies can be several meV off.", "Spins are opposed in all of the Zr–Zr pairs at 4.07 Å. The spins form (110) layers 1.7 to 2.3 Å apart, two up and two down.", "This is the lowest state found from eight collinear starts. The list's distances and energies, per Zr, are from rougher runs with fewer k-points, on the structure relaxed from parallel spins. With the two compared states relaxed and with the full k-points, this state lies 29 meV per Zr below parallel spins. The list leaves out further states, from 0.0 up."]}}